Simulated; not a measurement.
{"formula": "Cu6MgOF11", "space_group": "P1", "property": "Bader charges", "method": {"name": "r²SCAN+U (U = 3 eV on Cu), with Bader's analysis of the density", "program": "our DFT code", "known_error": "In our tests on over 100 crystals, our DFT code's and VASP's mean charges of an element differed by 0.01 e in the median, and by about 0.3 e at most, in perchlorates, where our DFT code's match a calculation with all the electrons."}, "notes": ["Sites are numbered by element in the order of the structure's list, and are given only where an element's atoms differ by 0.05 e or more.", "A Bader charge is not an oxidation state: in a salt it's usually smaller, and in an alloy it also counts how the atoms share the space.", "Our own script averages the atoms' charges, and gives any maximum of the density on a bond between two like atoms of a non-metal or metalloid to those atoms.", "The remaining notes are on the crystal's structure and ground state.", "In our tests on five chlorides and bromides, the gap in r²SCAN with a U was up to 1.5 eV too narrow. We have tested no fluoride, whose gap may be several eV too narrow.", "r²SCAN+U can choose the wrong magnetic order, or give one to a crystal that really has none."], "caution": "The crystal's structure or ground state is in some doubt; see the notes after the results.", "values": {"mean_charges_e": {"Cu": 1.29, "Mg": 1.8, "O": -1.11, "F": -0.76}, "charges_of_unlike_sites_e": {"Cu1": 0.87, "Cu2": 1.35, "Cu3": 1.33, "Cu4": 1.37, "Cu5": 1.42, "Cu6": 1.38, "F1": -0.73, "F2": -0.81, "F3": -0.73, "F4": -0.77, "F5": -0.72, "F6": -0.76, "F7": -0.8, "F8": -0.8, "F9": -0.81, "F10": -0.71, "F11": -0.78}, "mean_basin_volumes_Å3": {"Cu": 10.3, "Mg": 4.8, "O": 11.5, "F": 12.9}}, "structure": {"cell": {"a": 5.128, "b": 5.589, "c": 7.836, "alpha": 91.27, "beta": 98.39, "gamma": 98.87}, "sites": [["Cu", "1a", 0, 0, 0], ["Cu", "1a", -0.0389, 0.7163, 0.4311], ["Cu", "1a", 0.2558, 0.354, 0.5172], ["Cu", "1a", 0.4256, 0.8612, 0.7418], ["Cu", "1a", 0.4664, 0.5677, 0.0876], ["Cu", "1a", 0.8966, 0.3988, 0.7506], ["Mg", "1a", 0.5645, 0.0479, 0.308], ["O", "1a", 0.1437, 0.6123, 0.6419], ["F", "1a", 0.1374, 0.3922, 0.9691], ["F", "1a", 0.2156, 0.0785, 0.3575], ["F", "1a", 0.2139, 0.1145, 0.6872], ["F", "1a", 0.3322, 0.8702, 1.0698], ["F", "1a", 0.2217, 0.5659, 0.3276], ["F", "1a", 0.6438, 0.6378, 0.8462], ["F", "1a", 0.6782, 0.8574, 0.5081], ["F", "1a", 0.6422, 0.3122, 0.1667], ["F", "1a", 0.6837, 0.3285, 0.5157], ["F", "1a", 0.7037, 0.1172, 0.8411], ["F", "1a", 0.7776, 0.8054, 0.2094]], "relaxed_in": "r²SCAN+U (U = 3 eV on Cu)", "starting_structure": "a calculated one from the Materials Project"}, "ground_state": {"method": "r²SCAN+U", "program": "our DFT code", "energy_above_hull_meV_per_atom": 95, "magnetic_order": "antiferromagnetic", "kind_of_order_is_decided_in_this_method": false}, "notes_on_the_results": {"notes": ["The remaining notes are on the crystal's structure and ground state.", "The crystal's relaxation moved far from the starting structure.", "Another structure of this formula, one from the Materials Project in space group P1 too but with its atoms arranged differently, lies 10 meV per atom below the crystal.", "The magnetic order is undecided, since the lowest states are too close to rank with confidence.", "The gap depends on the order: in r²SCAN+U and on the same k-points, another state, with a net moment of 3.0 μB per formula unit, has a gap that is 0.17 eV narrower."]}, "run_times": {"this_property": ["Our DFT code, r²SCAN+U single point with Bader charges (38 atoms, 96 k-points, spin-polarised): 98 s on 16 vCPUs (AMD EPYC)."]}}